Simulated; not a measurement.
{"formula": "Pb7SnTe8", "space_group": "Fm-3m", "property": "surface energy and band edges", "of": {"face": "(3 1 1)", "terminations": ["half a plane of Pb, with 4 Te at 0.97 Å beneath it as cut", "half a plane of Pb, with 4 Te at 0.97 Å beneath it as cut"]}, "method": {"name": "r²SCAN+rVV10 on a slab, with HSE06 for the band edges that are marked so", "program": "dft", "known_error": "In our tests on ten faces, ionisation energies were on average 0.4 eV off in HSE06 and 0.8 in r²SCAN, and up to 1.1 and 1.7 too low (MgO), and seven faces' affinities 0.3 and 0.4 eV off on average, and up to 0.9 and 1.2; the surface energy is untested."}, "notes": ["The cut leaves half of one plane on each side, and a face that ends in a whole plane can have very different values.", "The cut breaks 13.0 Pb–Te (3.24 to 3.27 Å) and 1.4 Sn–Te (3.20 Å) bonds per nm², for the two new faces together.", "The slab's two sides end in the same planes, but their atoms may lie differently, so its energy and stress are their means, and any pair of numbers has one for each.", "The slab is bare and stoichiometric. A learned potential (PET-OMat) chose its cut and starting positions, from which r²SCAN+rVV10 relaxed it, with its middle held. A reconstruction may have been missed.", "The remaining notes are on the crystal's structure and ground state.", "Without spin–orbit coupling, the gap in r²SCAN+rVV10 of a compound of Pb, Bi or Po can be far wider than the real one, as it is in PbTe and Bi₂Te₃.", "With spin–orbit coupling a gap in r²SCAN+rVV10 is usually too narrow, so it needn't be nearer the real one than the gap without."], "caution": "Some of these results are doubtful; see the notes after them.", "values": {"mean_surface_energy_J_per_m2": 0.44, "ionisation_energy_eV": [4.24, 4.17], "electron_affinity_eV": [3.65, 3.58], "ionisation_energy_hse06_eV": [4.3, 4.23], "electron_affinity_hse06_eV": [3.57, 3.5], "mean_tensile_surface_stress_averaged_over_directions_N_per_m": 0.1, "outer_atoms_move_out_from_slab_middle_A": [{"Pb": -0.34}, {"Pb": -0.31}]}, "structure": {"cell": {"a": 12.943}, "sites": [["Pb", "4a", 0, 0, 0], ["Pb", "24d", 0, 0.25, 0.25], ["Sn", "4b", 0.5, 0.5, 0.5], ["Te", "8c", 0.25, 0.25, 0.25], ["Te", "24e", 0.2527, 0, 0]], "relaxed_in": "r²SCAN+rVV10", "starting_structure": "an ordered model of a disordered alloy, made by putting other elements into a structure from the Materials Project or the Crystallography Open Database and relaxing it with the learned potential PET-OMat", "slab": {"atoms": 80, "thickness_A": 19.5, "surface_cell": {"a": 9.15, "b": 15.85, "gamma": 106.8}}}, "ground_state": {"method": "r²SCAN+rVV10", "program": "dft", "energy_above_hull_meV_per_atom": 2, "magnetic_order": "none"}, "notes_on_the_results": {"notes": ["The values leave out spin–orbit coupling, which takes the crystal's gap from 0.59 to 0.00 eV, and can move both band edges. If it inverts the bands, the real face may have states that cross the gap.", "Another cut of this face gives 0.43 J/m², as the mean of its two sides."]}, "run_times": {"this_property": ["The learned potential PET-OMat, first guess at the structure, which DFT may not use (16 atoms): 8 s on 4 vCPUs (AMD EPYC).", "The learned potential PET-OMat, screening and relaxations of candidate slabs, 3 runs (at most 128 atoms): from 60 s (1 face) to 2.6 min (8 faces) on 16 vCPUs (AMD EPYC), summing to 4.9 min.", "r²SCAN+rVV10 single point, 14 runs (cell with vacuum): from 19 s (32 atoms, 16 k-points) to 2.4 min (80 atoms, 12 k-points) on 16 vCPUs (AMD EPYC), summing to 17 min.", "r²SCAN+rVV10 single point, 4 runs: from 30 s (32 atoms, 4 k-points, cell with vacuum) to 48 s (16 atoms, 96 k-points) on 4 vCPUs (AMD EPYC), summing to 2.6 min.", "r²SCAN+rVV10 relaxation in a fixed cell, 8 runs (cell with vacuum): from 21 s (32 atoms, 9 k-points, 4 steps) to 4.0 min (80 atoms, 9 k-points, 6 steps) on 16 vCPUs (AMD EPYC), summing to 14 min.", "r²SCAN+rVV10 single point with band energies, 4 runs (cell with vacuum): from 43 s (48 atoms, 16 k-points, bands at 8 k-points) to 5.2 min (80 atoms, 8 k-points, bands at 14 k-points) on 16 vCPUs (AMD EPYC), summing to 14 min.", "r²SCAN+rVV10 single point with band energies, 2 runs (16 atoms, bands at 1 k-point): 9 s (3×3×3 k-mesh) and 15 s (4×4×4 k-mesh) on 4 vCPUs (AMD EPYC).", "HSE06 single point with band energies (16 atoms, 3×3×3 k-mesh, bands at 1 k-point): 28 s on 16 vCPUs (AMD EPYC).", "HSE06 single point (32 atoms, 4 k-points, cell with vacuum): 14 min on 16 vCPUs (AMD EPYC).", "HSE06 single point, 3 runs (48 atoms, 4 k-points, cell with vacuum): 54 to 74 min each on 32 vCPUs, summing to 3.1 h.", "Together these used 116 vCPU-hours.", "These runs were for 4 cuts of its faces together."]}}